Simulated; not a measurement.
{"material": "amorphous Zr₂Al₂O₇", "defect": "interstitial Ag", "method": "These results are calculated by density functional theory, in the hybrid HSE06 unless a key names another functional. The film is modelled by 6 periodic cells, with no surface, which were chosen from 8 for a low energy and a wide gap. First the learned potential PET-MAD-S 1.6 quenched them from the melt at about 60 K/ps, with springs to keep hot anions from pairing. r²SCAN then aged each by keeping whichever of over 100 local disturbances lowered it, and r²SCAN+rVV10 relaxed it to zero stress. Plain r²SCAN then relaxed its atoms once more. Each site is a random hollow of a cell. The film only relaxes about the defect, and isn't melted or annealed with it, so an impurity that was there during growth may be bonded otherwise. The search can move the defect by a bond or more, and to another place at each charge. Our plane-wave PAW DFT code relaxed each charge at fixed volume and spin, first in r²SCAN (500 eV) from distorted starts and from the neighbouring charges' structures, and then in HSE06 (450 eV) from the best of those, and at some sites also from the bond that two holes make in the cell with nothing added, at Γ. Spin–orbit coupling and zero-point motion are left out. Charged cells have Kumagai and Oba's correction, and vertical levels that of Gake et al., both in our own code, with the film's dielectric constants from perturbation theory in r²SCAN, at Γ in one to three of its cells. A carrier that is trapped away from the defect gets a point charge of its own, even in a neutral cell. Where such a neutral has one pair and no spin, the defect's point charge is shifted by the dipole of the ions' moves. With a distant carrier the correction is rough, and can be off by more than the error stated below.", "known_error": "In our tests, mostly on vacancies, H and main-group guests in oxides and nitrides, a site's thermodynamic level in HSE06 moved by 0.05 eV in VASP at the same structures (root mean square), by 0.2 in a cell four times as large, and by 0.2 with 60% more starts, which moved a mean of six sites by 0.1. Most hardly moved, and a few by 1 eV or more. Those starts moved HSE06's vertical levels by 0.4 eV, and formation energies in both HSE06 and r²SCAN by 0.2, apart from two sites in Si₃N₄. Where we compared them, HSE06's gaps of such cells lay from about 1.5 eV under measured ones (SiO₂ and AlN) to about 1 over (Nb₂O₅), so whether a level near an edge is in a real film's gap isn't settled.", "check_against_measurements": "In HSE06, eleven vertical levels in amorphous oxides were 0.9 eV from measured absorption, photoemission and detrapping energies (root mean square), which misses our bar of 0.6, though an absorption also has the attraction that these leave out. The error in a change was 1.2 eV, against 2.1 for predicting none. HSE06's thermodynamic levels in two silicate glasses failed against redox potentials in melts: under 80% of pairs were in order, and changes were worse than predicting none. A melt compensates each charge and these cells don't, and the errors follow the defect's charge, by about 1 eV for each unit.", "definitions": "A level is the Fermi level at which two relaxed charges are equal in energy, whatever barrier lies between them. A vertical level keeps the atoms of its first charge, and has no attraction between electron and hole. Each method's edges are its own highest filled and lowest empty levels of the same cell with nothing added. They can be tail states, and they and the film's own traps can lie on the miscoordinated atoms that a fast quench leaves. U is the level at which a charge gains an electron less that at which it loses one. It is given only at sites where every carrier is on or beside the defect, and the spin on the Ag changes in both steps with no bond between anions made or broken, so its mean needn't be the difference of the mean levels. A carrier counts as spread if under about half of it lies in a sphere of 15 atoms' volume. So small a cell can't hold a shallow, hydrogen-like state. A state with no unpaired electron is spin-restricted. Each method has its own state of each charge, which is the lowest that it found before any correction, except that one with a spread carrier has to be 0.7 eV lower to count, and one with a carrier trapped elsewhere 0.5 eV. Charges that weren't tried can be lower, as the film itself can trap further carriers. A bond is any contact within 0.45 Å of the covalent radii's sum that no third atom bridges at over 80°. But two cations, or two anions, that have two N or O neighbours in common count as bonded only if they share a filled orbital near the gap. Formation energies have the Fermi level at the method's own valence edge, and exchange atoms with fcc Ag. They leave out what the glass itself gained, where undoing the defect shows a gain. If the Ag held all the change, its formal valence would be the charge. An atom's spin or share is that in its Voronoi cell. Where a state lists contacts between the film's cations, two that have an N or O neighbour in common appear only if they share a filled orbital near the gap. A real bond can be missing from that list.", "charges_tried": ["+3", "+2", "+1", "0", "−1"], "site": "6 of 6", "place_angstrom": [5.12, 2.95, 5.81], "the_host_cells_atoms_by_number_of_bonds_in_r2scan": {"Al": {"4": 12, "5": 7, "6": 1}, "O": {"2": 2, "3": 62, "4": 5, "5": 1}, "Zr": {"5": 2, "6": 11, "7": 6, "8": 1}}, "structure_before_relaxing_made_from_the_r2scan_host": {"lattice_angstrom": [[11.048, -0.117, -0.36], [-0.117, 11.041, 0.111], [-0.36, 0.111, 11.042]], "positions_angstrom": {"Al1": [9.02, 8.22, 4.74], "Al2": [2.65, 10.62, 2.35], "Al3": [5.67, 11.03, 6.75], "Al4": [3.94, 6.44, 6.28], "Al5": [9.62, 8.71, 8.34], "Al6": [8.91, 4.61, 0.63], "Al7": [7.13, 10.67, 3.68], "Al8": [0.46, 10.47, 6.82], "Al9": [2.37, 8.99, 0.42], "Al10": [9.7, 0.18, 9.19], "Al11": [9.42, 9.19, 0.56], "Al12": [5.94, 4.72, 7.82], "Al13": [8.61, 5.56, 3.72], "Al14": [2.95, 0.6, 6.79], "Al15": [5.96, 3.73, -0.02], "Al16": [3.17, 3.67, 6.39], "Al17": [4.29, 1.49, 4.34], "Al18": [1.43, 1.29, 10.84], "Al19": [8.94, 4.15, 6.28], "Al20": [6.25, 3.6, 3.49], "O21": [9.26, 1.82, 7.86], "O22": [4.35, 4.64, -0.03], "O23": [7.74, 8.59, 0.64], "O24": [0.22, 1.42, 3.34], "O25": [2.82, 5.28, 5.41], "O26": [0.23, 1.05, 9.61], "O27": [1.49, 5.88, 9.6], "O28": [1.78, 10.68, 0.77], "O29": [10.72, 8.59, 4.51], "O30": [8.55, 9.6, 3.78], "O31": [1.68, 7.55, 1.0], "O32": [3.62, 2.22, 7.44], "O33": [5.72, 3.59, 1.79], "O34": [7.41, 3.96, 7.15], "O35": [0.45, 3.9, 3.93], "O36": [10.13, 4.37, 7.55], "O37": [9.65, 5.37, 5.15], "O38": [1.59, 2.4, 1.07], "O39": [5.91, 9.32, 3.54], "O40": [2.02, 10.0, 6.14], "O41": [4.87, 10.57, 10.47], "O42": [3.09, 2.7, 4.82], "O43": [5.23, 8.0, 10.44], "O44": [5.68, 3.58, 9.15], "O45": [5.26, 7.21, 1.98], "O46": [4.41, 4.82, 7.06], "O47": [6.75, -0.06, 1.81], "O48": [1.39, 3.78, 6.79], "O49": [5.86, 2.08, 4.12], "O50": [8.96, 2.95, 1.48], "O51": [6.36, 1.15, 7.88], "O52": [6.65, 2.02, -0.24], "O53": [7.15, 5.06, 0.29], "O54": [8.7, 8.13, 6.46], "O55": [7.9, 3.97, 3.88], "O56": [1.0, 6.65, 3.8], "O57": [8.74, 3.92, 9.99], "O58": [5.43, 5.19, 3.74], "O59": [5.74, 6.82, 6.0], "O60": [4.36, 0.34, 5.65], "O61": [9.51, 10.76, 1.37], "O62": [3.49, 7.51, 7.73], "O63": [1.48, 9.86, 3.4], "O64": [1.16, 7.09, 6.46], "O65": [2.97, 2.02, 10.27], "O66": [9.52, 2.61, 5.52], "O67": [2.39, 8.85, 9.79], "O68": [6.97, 10.97, 5.52], "O69": [7.81, 7.06, 4.05], "O70": [10.34, 8.38, 1.8], "O71": [2.74, 4.47, 2.14], "O72": [0.64, 3.54, 9.71], "O73": [1.23, 1.02, 7.15], "O74": [7.97, 8.18, 8.98], "O75": [3.69, 7.66, 4.8], "O76": [0.21, 9.27, 8.04], "O77": [6.46, 6.23, 8.55], "O78": [0.48, 5.0, 0.7], "O79": [8.52, 1.05, 3.35], "O80": [5.72, 9.39, 7.47], "O81": [10.39, -0.08, 5.23], "O82": [10.4, 7.07, 8.55], "O83": [3.71, 9.41, 1.6], "O84": [3.69, 10.89, 8.27], "O85": [8.41, 0.96, 10.11], "O86": [9.07, 6.34, 10.84], "O87": [3.33, 1.05, 2.92], "O88": [9.8, 9.58, 10.03], "O89": [9.45, 5.4, 2.22], "O90": [9.04, 10.43, 7.76], "Zr91": [1.86, 2.72, 3.06], "Zr92": [5.63, 7.43, 3.99], "Zr93": [5.73, 9.27, 1.1], "Zr94": [1.75, 8.39, 4.85], "Zr95": [8.14, 1.14, 1.0], "Zr96": [4.26, 9.05, 9.01], "Zr97": [6.95, 7.81, 7.28], "Zr98": [9.71, 2.69, 3.41], "Zr99": [2.29, 4.18, 0.01], "Zr100": [0.23, 2.64, 8.04], "Zr101": [0.19, 6.7, 1.95], "Zr102": [4.57, 1.44, 9.24], "Zr103": [10.38, 5.26, 9.42], "Zr104": [4.54, 5.3, 1.92], "Zr105": [7.62, 2.53, 8.98], "Zr106": [0.82, 5.32, 5.46], "Zr107": [10.43, 10.3, 3.2], "Zr108": [8.82, 0.69, 6.12], "Zr109": [1.4, 7.54, 8.45], "Zr110": [7.1, 7.05, 10.41], "Ag111": [5.12, 2.95, 5.81]}}, "gap_in_hse06_ev": 5.43, "gap_in_r2scan_ev": 4.22, "levels": [{"charges": "+3/+2", "above_valence_edge_in_hse06_ev": 1.44, "below_conduction_edge_in_hse06_ev": 3.99, "above_valence_edge_in_r2scan_ev": -0.19, "notes_on_hse06": ["Here a carrier lies mainly on the film's atoms beyond the defect's first neighbours at charge +3, in a trap that the film has anyway or that the defect made."]}, {"charges": "+2/+1", "above_valence_edge_in_hse06_ev": 0.65, "below_conduction_edge_in_hse06_ev": 4.78, "above_valence_edge_in_r2scan_ev": 0.13}, {"charges": "+1/0", "above_valence_edge_in_hse06_ev": 4.52, "below_conduction_edge_in_hse06_ev": 0.91, "above_valence_edge_in_r2scan_ev": 3.58}, {"charges": "0/−1", "above_valence_edge_in_hse06_ev": 3.49, "below_conduction_edge_in_hse06_ev": 1.94, "above_valence_edge_in_r2scan_ev": 2.64}, {"charges": "+3/+1", "above_valence_edge_in_hse06_ev": 1.05, "below_conduction_edge_in_hse06_ev": 4.39, "above_valence_edge_in_r2scan_ev": -0.03, "notes_on_hse06": ["Here a carrier lies mainly on the film's atoms beyond the defect's first neighbours at charge +3, in a trap that the film has anyway or that the defect made."]}, {"charges": "+1/−1", "above_valence_edge_in_hse06_ev": 4.01, "below_conduction_edge_in_hse06_ev": 1.43, "above_valence_edge_in_r2scan_ev": 3.11}], "vertical_levels": [{"from_charge": "+2", "to_charge": "+1", "above_valence_edge_in_hse06_ev": 1.91, "below_conduction_edge_in_hse06_ev": 3.53}, {"from_charge": "0", "to_charge": "+1", "above_valence_edge_in_hse06_ev": 2.47, "below_conduction_edge_in_hse06_ev": 2.97}, {"from_charge": "0", "to_charge": "−1", "above_valence_edge_in_hse06_ev": 4.69, "below_conduction_edge_in_hse06_ev": 0.75}, {"from_charge": "−1", "to_charge": "0", "above_valence_edge_in_hse06_ev": 2.28, "below_conduction_edge_in_hse06_ev": 3.16}], "u_by_charge_in_hse06_ev": {"+1": 3.87, "0": -1.02}, "states_in_hse06": [{"charge": "+3", "unpaired_electrons": 0, "carriers": "some trapped elsewhere in the film", "lowest_of_the_charges_tried_at_fermi_levels": "below 1.05 eV", "formation_energy_in_r2scan_ev": -0.49, "correction_included_in_hse06_ev": 1.65, "bonds_of_the_added_Ag": "O at 2.15, O at 2.22, O at 2.39 Å", "new_bonds_between_anions": ["O32–O73 at 1.47 Å"], "trapped_pairs": [{"what": "two holes, in a new bond", "mainly_on": [{"atom": "O32", "from_the_added_atom_angstrom": 3.2, "bonds": "O at 1.47, Al at 1.89, Zr at 2.71 Å"}, {"atom": "O73", "from_the_added_atom_angstrom": 4.5, "bonds": "O at 1.47, Al at 1.77, Zr at 2.29 Å"}]}], "other_minima": [{"uncorrected_energy_over_this_in_hse06_ev": 0.88, "unpaired_electrons": 2}, {"uncorrected_energy_over_this_in_hse06_ev": 0.98, "unpaired_electrons": 2}, {"uncorrected_energy_over_this_in_hse06_ev": 1.02, "unpaired_electrons": 0, "carriers": "on or beside the defect"}, {"uncorrected_energy_over_this_in_hse06_ev": 1.45, "unpaired_electrons": 0, "carriers": "on or beside the defect"}], "unpaired_electrons_tried_in_either_method": [0, 2], "starts": {"HSE06": 6, "r²SCAN": 24}, "largest_force_ev_per_angstrom": 0.019, "relaxed_positions_of_atoms_that_moved_over_0.15_angstrom": {"Al8": [0.17, 9.79, 6.5], "Al14": [2.98, 0.1, 6.7], "Al16": [3.04, 3.75, 6.25], "O26": [0.28, 1.0, 9.44], "O29": [10.75, 8.71, 4.69], "O30": [8.61, 9.7, 3.95], "O32": [3.28, 2.31, 7.44], "O40": [1.9, 9.86, 6.16], "O48": [1.28, 3.85, 6.68], "O49": [5.76, 2.09, 4.01], "O65": [3.04, 1.81, 10.22], "O73": [2.06, 1.5, 7.28], "O77": [6.35, 6.3, 8.62], "O81": [10.6, 0.1, 5.39], "O84": [3.92, 10.79, 8.16], "Zr94": [1.85, 8.27, 4.69], "Zr96": [4.33, 8.88, 9.02], "Zr102": [4.7, 1.19, 9.47], "Ag111": [6.19, 2.67, 6.03]}}, {"charge": "+2", "unpaired_electrons": 1, "carriers": "on or beside the defect", "formation_energy_in_r2scan_ev": -0.68, "correction_included_in_hse06_ev": 0.99, "bonds_of_the_added_Ag": "O at 2.20, O at 2.22, O at 2.23, O at 2.33, O at 2.51 Å", "atoms_with_most_spin": [{"atom": "O32", "spin": 0.51, "from_the_added_atom_angstrom": 2.2, "bonds": "Al at 1.89, Al at 1.94, Ag at 2.20, Zr at 2.69 Å"}, {"atom": "Ag111", "spin": 0.29}], "other_minima": [{"uncorrected_energy_over_this_in_hse06_ev": 2.68, "unpaired_electrons": 1, "carriers": "some trapped elsewhere in the film"}], "unpaired_electrons_tried_in_either_method": [1], "starts": {"HSE06": 4, "r²SCAN": 16}, "largest_force_ev_per_angstrom": 0.017, "relaxed_positions_of_atoms_that_moved_over_0.15_angstrom": {"Al3": [5.57, 10.88, 6.79], "Al14": [2.99, 0.45, 6.75], "Al16": [3.06, 3.7, 6.25], "O32": [3.68, 2.2, 7.21], "O38": [1.71, 2.43, 0.95], "O49": [5.74, 2.22, 4.2], "O65": [3.02, 1.7, 10.09], "O80": [5.79, 9.25, 7.46], "O84": [3.96, 10.81, 8.12], "Zr96": [4.32, 8.9, 9.0], "Zr102": [4.74, 1.17, 9.46], "Ag111": [5.67, 2.65, 6.37]}}, {"charge": "+1", "unpaired_electrons": 0, "carriers": "on or beside the defect", "lowest_of_the_charges_tried_at_fermi_levels": "above 1.05 eV and below 4.01 eV", "formation_energy_in_r2scan_ev": -0.55, "correction_included_in_hse06_ev": 0.38, "bonds_of_the_added_Ag": "O at 2.18, O at 2.27, O at 2.38 Å", "unpaired_electrons_tried_in_either_method": [0, 2], "starts": {"HSE06": 2, "r²SCAN": 17}, "largest_force_ev_per_angstrom": 0.025, "relaxed_positions_of_atoms_that_moved_over_0.15_angstrom": {"O49": [5.77, 2.14, 4.01], "O65": [3.0, 1.82, 10.17], "O84": [3.91, 10.86, 8.11], "Ag111": [6.0, 2.7, 6.1]}}, {"charge": "0", "unpaired_electrons": 1, "carriers": "on or beside the defect", "formation_energy_in_r2scan_ev": 3.03, "bonds_of_the_added_Ag": "O at 2.24, O at 2.40, Al at 2.78, Al at 3.03, Zr at 3.11 Å", "atoms_with_most_spin": [{"atom": "Ag111", "spin": 0.29}, {"atom": "Zr105", "spin": 0.15, "from_the_added_atom_angstrom": 3.1, "bonds": "O at 2.02, O at 2.05, O at 2.09, O at 2.13, O at 2.25, O at 2.29 Å"}], "other_minima": [{"uncorrected_energy_over_this_in_hse06_ev": 0.2, "unpaired_electrons": 1}], "unpaired_electrons_tried_in_either_method": [1], "starts": {"HSE06": 2, "r²SCAN": 15}, "largest_force_ev_per_angstrom": 0.016, "relaxed_positions_of_atoms_that_moved_over_0.15_angstrom": {"Al3": [5.61, 10.8, 6.82], "Al12": [5.9, 4.91, 7.9], "Al19": [8.92, 4.32, 6.31], "O32": [3.71, 2.12, 7.37], "O34": [7.5, 5.17, 7.03], "O43": [5.2, 7.99, 10.59], "O44": [5.9, 3.68, 9.14], "O49": [5.76, 2.21, 4.17], "O51": [6.41, 0.97, 7.93], "O65": [3.02, 1.74, 10.17], "O74": [8.0, 8.01, 8.91], "O77": [6.02, 6.47, 8.71], "O80": [5.86, 9.13, 7.43], "O84": [3.94, 10.7, 8.11], "Zr96": [4.41, 8.8, 8.94], "Zr97": [7.08, 7.44, 7.18], "Zr102": [4.66, 1.19, 9.3], "Ag111": [6.36, 2.7, 6.27]}}, {"charge": "−1", "unpaired_electrons": 0, "carriers": "on or beside the defect", "lowest_of_the_charges_tried_at_fermi_levels": "above 4.01 eV", "formation_energy_in_r2scan_ev": 5.67, "correction_included_in_hse06_ev": -0.19, "bonds_of_the_added_Ag": "O at 2.30, Al at 2.66, Al at 2.80, Zr at 2.98, Zr at 2.98 Å", "unpaired_electrons_tried_in_either_method": [0], "starts": {"HSE06": 1, "r²SCAN": 20}, "largest_force_ev_per_angstrom": 0.017, "relaxed_positions_of_atoms_that_moved_over_0.15_angstrom": {"Al3": [5.65, 10.84, 6.83], "Al12": [5.95, 4.97, 7.88], "Al19": [8.81, 4.27, 6.37], "O34": [7.58, 5.43, 7.13], "O43": [5.19, 8.01, 10.62], "O44": [5.93, 3.77, 9.15], "O49": [5.76, 2.2, 4.18], "O51": [6.33, 0.95, 8.01], "O59": [5.6, 6.87, 5.97], "O65": [3.01, 1.85, 10.22], "O66": [9.69, 2.64, 5.56], "O77": [5.95, 6.55, 8.72], "O80": [5.81, 9.19, 7.46], "O84": [3.81, 10.69, 8.2], "Zr96": [4.39, 8.79, 8.94], "Zr97": [7.09, 7.49, 7.18], "Zr102": [4.61, 1.17, 9.32], "Ag111": [6.61, 2.79, 6.24]}}]}